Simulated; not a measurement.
{"formula": "La2Pd2Ga", "space_group": "P4/mbm", "property": "Bader charges", "method": {"name": "r²SCAN, with Bader's analysis of the density", "program": "our DFT code", "known_error": "In our tests on over 100 crystals, our DFT code's and VASP's mean charges of an element differed by 0.01 e in the median, and by about 0.3 e at most, in perchlorates, where our DFT code's match a calculation with all the electrons."}, "notes": ["A Bader charge is not an oxidation state: in a salt it's usually smaller, and in an alloy it also counts how the atoms share the space.", "Our own script averages the atoms' charges, and gives any maximum of the density on a bond between two like atoms of a non-metal or metalloid to those atoms.", "Electrons between the atoms, as in an electride, count as an atom's unless the density has a maximum there."], "values": {"mean_charges_e": {"La": 1.43, "Pd": -1.12, "Ga": -0.6}, "mean_basin_volumes_Å3": {"La": 22.1, "Pd": 24.1, "Ga": 26.1}}, "structure": {"cell": {"a": 7.73, "c": 3.97}, "sites": [["La", "4g", 0.1811, 0.6811, 0], ["Pd", "4h", 0.372, 0.872, 0.5], ["Ga", "2b", 0, 0, 0.5]], "relaxed_in": "r²SCAN", "starting_structure": "a calculated one from the Alexandria database"}, "ground_state": {"method": "r²SCAN", "program": "our DFT code", "energy_above_hull_meV_per_atom": 44, "magnetic_order": "none"}, "notes_on_the_results": {"notes": ["The remaining notes are on the crystal's structure and ground state.", "Another structure of this formula, one from Alexandria in space group Immm, lies 19 meV per atom below the crystal."]}, "run_times": {"this_property": ["Our DFT code, r²SCAN single point with Bader charges (10 atoms, 400 k-points): 60 s on 4 vCPUs (Intel Xeon)."]}}